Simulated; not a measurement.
{"formula": "Pd6SnSb", "space_group": "P4/mmm", "property": "relaxed structure and formation energy", "method": {"name": "r²SCAN", "program": "dft", "known_error": "On alloys and other crystals with few anions or none in our tests, it missed measured formation enthalpies by 0.05 eV per atom and volumes by 1.5% on average. Its competing phases and elements may have used any of our builds. Put on one zero, their energies agreed within 0.13 meV per atom in nine of ten, but about one magnetic run in fifty ended in another state."}, "notes": ["A learned potential took the relaxation's first steps, and DFT finished it. No distortion of lower symmetry was looked for, except any that an order of spins or orbitals brings, so the crystal may be unstable against one.", "The values with spin–orbit coupling rest on a further run, with no atom moved. All the others leave it out.", "The hull is built from a list of measured and predicted phases of these elements, in the same method. Most of those were relaxed by a learned potential and then loosely by DFT, which in a few left the potential's cell as it was.", "In our tests the cohesive energies of 22 transition metals missed by 0.4 eV per atom on average, and a compound carries its elements' errors in proportion.", "The states at the Fermi level are averaged over about 0.1 eV.", "A label such as Pd1 counts that element's sites, in the structure's order.", "The formation energy is relative to fcc Pd (ferromagnetic in r²SCAN, unlike the real metal; the moments lower that metal by about 10 meV per Pd atom), grey Sn and rhombohedral Sb.", "Our list of phases has no other structure of this formula, so none was compared.", "r²SCAN puts grey tin, the reference for Sn, about 0.1 eV per atom too far below white tin, the metal (against the real difference in Mehl et al., arXiv:2010.07168). So a metal's formation energy can be about 0.1 eV too high for each Sn atom, as our fit to measured intermetallics also finds, with a wide scatter. That changes its energy above the hull only where elemental Sn is a competing phase."], "values": {"formation_energy_eV_per_atom": -0.432, "energy_above_hull_meV_per_atom": 31, "cohesive_energy_eV_per_atom": 4.23, "band_gap_eV": 0.0, "states_at_fermi_level_per_eV_per_atom": 0.45, "unenhanced_sommerfeld_coefficient_mJ_per_K2_per_mol_of_atoms": 1.07, "density_g_per_cm3": 11.32, "volume_Å3_per_atom": 16.12, "magnetic_order": "none", "formation_energy_with_spin_orbit_eV_per_atom": -0.426, "band_gap_with_spin_orbit_eV": 0.0, "states_at_fermi_level_with_spin_orbit_per_eV_per_atom": 0.46, "dimensions_of_bonding": 3, "is_polar": false, "nearest_neighbours_Å": {"Pd–Pd": 2.82, "Pd–Sn": 2.83, "Pd–Sb": 2.84}, "neighbours": {"Pd1": "8 Pd at 2.83 Å, 2 Sn at 2.84 Å and 2 Sb at 2.84 Å [cuboctahedron]", "Pd2": "8 Pd (2 at 2.82, 4 at 2.83 and 2 at 2.85 Å), 2 Sn at 2.83 Å and 2 Sb at 2.84 Å [cuboctahedron]", "Sn": "12 Pd (8 at 2.83 and 4 at 2.84 Å) [cuboctahedron]", "Sb": "12 Pd at 2.84 Å [cuboctahedron]"}, "lowest_mixture_of_other_formulas": [{"formula": "Pd3Sn", "space_group": "Pm-3m", "share_of_atoms": 0.5, "formation_energy_eV_per_atom": -0.5, "structure_is_from": "the Materials Project"}, {"formula": "Pd20Sb7", "space_group": "R-3", "share_of_atoms": 0.45, "formation_energy_eV_per_atom": -0.439, "structure_is_from": "the Materials Project"}, {"formula": "Pd5Sb", "space_group": "C2/m", "share_of_atoms": 0.05, "formation_energy_eV_per_atom": -0.315, "structure_is_by_analogy": true}], "energy_above_that_mixture_meV_per_atom": 31}, "structure": {"cell": {"a": 5.677, "c": 4.002}, "sites": [["Pd", "2e", 0, 0.5, 0.5], ["Pd", "4j", 0.2488, 0.2488, 0], ["Sn", "1b", 0, 0, 0.5], ["Sb", "1d", 0.5, 0.5, 0.5]], "relaxed_in": "r²SCAN", "before_relaxation": {"source": "a calculated one from the Alexandria database", "space_group": "P4/mmm", "cell": {"a": 5.735, "c": 4.028}, "sites": [["Pd", "2e", 0, 0.5, 0.5], ["Pd", "4j", 0.249, 0.249, 0], ["Sn", "1b", 0, 0, 0.5], ["Sb", "1d", 0.5, 0.5, 0.5]]}}, "notes_on_the_results": {"notes": ["The relaxed crystal is itself among the listed phases, one from Alexandria.", "No lower state came from starting with parallel spins."]}, "run_times": {"relaxation_and_ground_state": ["The learned potential PET-MAD, first guess at the structure, which DFT may not use (8 atoms): 11 s on 4 vCPUs (Intel Xeon).", "r²SCAN single point, 5 runs (8 atoms): from 4 s (216 k-points, light settings) to 10 s (216 k-points, spin-polarised, light settings) on 4 vCPUs, summing to 35 s.", "r²SCAN relaxation (8 atoms, 300 k-points, 7 steps): 19 s on 4 vCPUs (Intel Xeon 6975P-C).", "r²SCAN single point with band energies (8 atoms, 350 k-points, bands at 176 k-points): 74 s on 4 vCPUs (AMD EPYC 7R43).", "r²SCAN single point with density of states (8 atoms, 175 k-points, 1,400-point k-mesh for the density of states): 11 s on 4 vCPUs (Intel Xeon 6975P-C).", "r²SCAN+SOC single point with density of states (8 atoms, 175 k-points, 1,400-point k-mesh for the density of states): 23 s on 16 vCPUs (AMD EPYC).", "Together these used 16 vCPU-minutes."]}}